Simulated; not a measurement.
{"formula": "MgTi5Pd6", "space_group": "Immm", "property": "electric field gradients and quadrupole couplings", "method": {"name": "r²SCAN", "program": "our DFT code", "known_error": "In our tests on 74 crystals, none a known magnet or with a U, 83 quadrupole couplings lay typically 10% from the measured ones, but small ones can be far off, and in four salts with nearly degenerate d orbitals Fe's Mössbauer splittings were mostly 1.6 to 3 times too large."}, "notes": ["The gradients are for atoms at rest. Vzz is the tensor's principal value of largest size. A coupling is the size of eQVzz/h, for the isotope's tabulated quadrupole moment Q (Stone, IAEA, INDC(NDS)-0833, 2021). A site's number counts its element's sites in the structure's order.", "The gradients are those of the magnetic state, whose order, uneven filling of the orbitals or slight distortion can give a site a gradient or an asymmetry that the structure's symmetry forbids. Where it makes a site's atoms differ, the largest is given. An NQR line leaves out the hyperfine field of that order, which would split it.", "The remaining notes are on the crystal's structure and ground state.", "r²SCAN can give a metal moments that are too large, or that the real one lacks, and can choose the wrong order."], "caution": "Some of these results are doubtful; see the notes after them.", "structure": {"cell": {"a": 4.115, "b": 7.384, "c": 12.249}, "sites": [["Mg", "2a", 0, 0, 0], ["Ti", "2d", 0.5, 0, 0.5], ["Ti", "4i", 0, 0, 0.3435], ["Ti", "4j", 0.5, 0, 0.1805], ["Pd", "4h", 0, 0.2664, 0.5], ["Pd", "8l", 0, 0.2414, 0.168]], "relaxed_in": "r²SCAN", "starting_structure": "a calculated one from the Alexandria database"}, "values": {"sites": {"Mg": {"Vzz_1e21_V_per_m2": -0.35, "asymmetry": 0.37, "isotope": "25Mg", "quadrupole_coupling_size_MHz": 1.7, "highest_NQR_line_MHz": 0.497}, "Ti1": {"Vzz_1e21_V_per_m2": 0.63, "asymmetry": 0.9, "Vzz_axis": "along a", "isotope": "49Ti", "quadrupole_coupling_size_MHz": 3.75, "highest_NQR_line_MHz": 0.735}, "Ti2": {"Vzz_1e21_V_per_m2": -0.51, "asymmetry": 0.8, "Vzz_axis": "along c", "isotope": "49Ti", "quadrupole_coupling_size_MHz": 3.07, "highest_NQR_line_MHz": 0.613}, "Ti3": {"Vzz_1e21_V_per_m2": -0.45, "asymmetry": 0.25, "Vzz_axis": "along a", "isotope": "49Ti", "quadrupole_coupling_size_MHz": 2.68, "highest_NQR_line_MHz": 0.571}, "Pd1": {"Vzz_1e21_V_per_m2": -0.98, "asymmetry": 0.41, "isotope": "105Pd", "quadrupole_coupling_size_MHz": 15.6, "highest_NQR_line_MHz": 4.52}, "Pd2": {"Vzz_1e21_V_per_m2": 2.66, "asymmetry": 0.48, "isotope": "105Pd", "quadrupole_coupling_size_MHz": 42.5, "highest_NQR_line_MHz": 12.2}}}, "ground_state": {"method": "r²SCAN", "program": "our DFT code", "energy_above_hull_meV_per_atom": 30, "magnetic_order": "antiferromagnetic"}, "notes_on_the_results": {"notes": ["At Ti2, a coarser mesh of k-points changes the gradient by 5%.", "At Ti3, a coarser mesh of k-points changes the gradient by 7%.", "The gradient at Pd1 and Pd2 is what is left of large parts that cancel. In our repeats of gradients over 0.3 × 10²¹ V/m² that passed our other checks, our DFT code's and VASP's sizes differed by over a quarter at 3 of 36 sites of Pd and 12 of 55 of Pt.", "At Mg, Pd1 and Pd2, a coarser mesh of k-points may change the gradient by up to a quarter, or by 0.04 × 10²¹ V/m² where it is small.", "Where the asymmetry is near 1, Vzz's sign and axis say little."]}, "run_times": {"this_property": ["Our DFT code, r²SCAN single point with electric field gradients, 2 runs (24 atoms, spin-polarised): 66 s (240 k-points) and 2.0 min (528 k-points) on 16 vCPUs (AMD EPYC)."]}}